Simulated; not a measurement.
{"formula": "NiRu4P3", "space_group": "P6_3mc", "property": "electric field gradients and quadrupole couplings", "method": {"name": "r²SCAN", "program": "our DFT code", "known_error": "In our tests on 74 crystals, 83 quadrupole couplings of various elements lay typically 10% from the measured ones, and within 25% four times in five, though small ones can be far off."}, "notes": ["The gradients are for atoms at rest. Vzz is the tensor's principal value of largest size. A coupling is the size of eQVzz/h, for the isotope's tabulated quadrupole moment Q (Stone, IAEA, INDC(NDS)-0833, 2021). A site's number counts its element's sites in the structure's order.", "The gradient at Ni is less sure than the known error says. In our repeats of gradients over 0.3 × 10²¹ V/m² that passed our other checks, our DFT code's and VASP's sizes differed by over a quarter at 17 of 48 sites of Ni and 12 of 44 of Ir, against 4% of all others."], "structure": {"cell": {"a": 3.795, "c": 17.101}, "sites": [["Ni", "2b", "1/3", "2/3", 0], ["Ru", "2a", 0, 0, 0.0892], ["Ru", "2a", 0, 0, 0.3101], ["Ru", "2b", "1/3", "2/3", 0.4146], ["Ru", "2b", "1/3", "2/3", 0.6993], ["P", "2a", 0, 0, 0.4521], ["P", "2b", "1/3", "2/3", 0.1314], ["P", "2b", "1/3", "2/3", 0.2773]], "relaxed_in": "r²SCAN", "starting_structure": "a calculated one from the Open Quantum Materials Database"}, "values": {"sites": {"Ni": {"Vzz_1e21_V_per_m2": 1.65, "asymmetry": 0.0, "Vzz_axis": "along c (towards a neighbouring P)", "isotope": "61Ni", "quadrupole_coupling_size_MHz": 6.46, "highest_NQR_line_MHz": 3.23}, "Ru1": {"Vzz_1e21_V_per_m2": -3.35, "asymmetry": 0.0, "isotope": "101Ru", "quadrupole_coupling_size_MHz": 37.3, "highest_NQR_line_MHz": 11.2}, "Ru2": {"Vzz_1e21_V_per_m2": -3.64, "asymmetry": 0.0, "isotope": "101Ru", "quadrupole_coupling_size_MHz": 40.5, "highest_NQR_line_MHz": 12.1}, "Ru3": {"Vzz_1e21_V_per_m2": 1.59, "asymmetry": 0.0, "isotope": "101Ru", "quadrupole_coupling_size_MHz": 17.7, "highest_NQR_line_MHz": 5.31}, "Ru4": {"Vzz_1e21_V_per_m2": -1.54, "asymmetry": 0.0, "isotope": "101Ru", "quadrupole_coupling_size_MHz": 17.2, "highest_NQR_line_MHz": 5.15}, "P1": {"Vzz_1e21_V_per_m2": 0.47, "asymmetry": 0.0}, "P2": {"Vzz_1e21_V_per_m2": 3.82, "asymmetry": 0.0}, "P3": {"Vzz_1e21_V_per_m2": 4.16, "asymmetry": 0.0}}}, "ground_state": {"method": "r²SCAN", "program": "our DFT code", "energy_above_hull_meV_per_atom": 12, "magnetic_order": "none"}, "notes_on_the_results": {"notes": ["By Löwdin's projections, Ni's d orbitals hold 8.88 electrons, and dxy + dx²−y² − (dxz + dyz)/2 − dz² is +0.04, with z along the axis of Vzz. These counts move charge from anions to cations, so they compare only between sites with like neighbours, and to about 0.03 electron. A positive imbalance makes Vzz more positive, but uneven p orbitals, which aren't counted, often outweigh it.", "At Ru1, Ru2, Ru3, Ru4, P1, P2 and P3, a coarser mesh of k-points may change the gradient by up to a quarter, or by 0.04 × 10²¹ V/m² where it is small."]}, "run_times": {"this_property": ["Our DFT code, r²SCAN single point with electric field gradients (16 atoms, 1,156 k-points): 33 s on 16 vCPUs (AMD EPYC).", "Our DFT code, r²SCAN single point with electric field gradients (16 atoms, 507 k-points): 38 s on 4 vCPUs (AMD EPYC).", "Our DFT code, r²SCAN single point (16 atoms, 507 k-points): 40 s on 4 vCPUs (AMD EPYC).", "Together these used 14 vCPU-minutes."]}}